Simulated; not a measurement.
{"formula": "Ag3SbSe2S2", "space_group": "C2", "property": "surface energy and band edges", "of": {"face": "(2 0 -1)", "termination": "half a plane of Ag, with S at 0.70 Å beneath it as cut"}, "method": {"name": "r²SCAN+rVV10 on a slab", "program": "dft"}, "notes": ["The cut leaves half of one plane on each side, and a face that ends in a whole plane can have very different values.", "The cut breaks 8.3 Ag–S (2.51 to 2.69 Å), 2.8 Ag–Ag (3.14 Å) and 2.8 Ag–Se (2.65 Å) bonds per nm², for the two new faces together.", "The slab is bare and stoichiometric. A learned potential (PET-OMat) chose its cut and starting positions, from which r²SCAN+rVV10 relaxed it.", "The values leave out spin–orbit coupling.", "The remaining notes are on the crystal's structure and ground state.", "r²SCAN+rVV10 puts Cu's and Ag's filled d levels too high, so such a compound's gap is typically 0.6 to 1.1 eV too narrow, and can close."], "caution": "Some of these results are doubtful; see the notes after them.", "structure": {"cell": {"a": 12.639, "b": 5.698, "c": 6.149, "beta": 118.61}, "sites": [["Ag", "2a", 0, 0, 0], ["Ag", "4c", 0.2191, 0.3434, 0.2694], ["Sb", "2b", 0, 0.4438, 0.5], ["Se", "4c", 0.1435, 0.169, 0.8354], ["S", "4c", 0.1099, 0.6717, 0.3511]], "relaxed_in": "r²SCAN+rVV10", "starting_structure": "a calculated one from the Open Quantum Materials Database", "slab": {"atoms": 48, "thickness_A": 16.1, "surface_cell": {"a": 5.7, "b": 12.73, "gamma": 90.0}}}, "values": {"surface_energy_J_per_m2": null, "ionisation_energy_eV": null, "electron_affinity_eV": null}, "ground_state": {"method": "r²SCAN+rVV10", "program": "dft", "energy_above_hull_meV_per_atom": 42, "magnetic_order": "none"}, "notes_on_the_results": {"notes": ["More than 3.5 Å below the face, neighbouring atoms move 1.4 Å against each other as the slab relaxes, so it may no longer be a piece of this crystal. So its figures are unreliable, and none is given as a value.", "The remaining notes are on the crystal's structure and ground state.", "The crystal's relaxation moved far from the starting structure."], "on_the_method": {"known_error": "None applies, since it gives no value."}}, "run_times": {"this_property": ["The learned potential PET-OMat, first guess at the structure, which DFT may not use (8 atoms): 17 s on 4 vCPUs (AMD EPYC).", "The learned potential PET-OMat, screening and relaxations of candidate slabs, 3 runs (at most 128 atoms): from 63 s (1 face) to 3.8 min (14 faces) on 16 vCPUs (AMD EPYC), summing to 6.0 min.", "r²SCAN+rVV10 relaxation in a fixed cell, 5 runs (cell with vacuum): from 49 s (24 atoms, 16 k-points, 8 steps) to 2.3 min (48 atoms, 8 k-points, 8 steps) on 16 vCPUs (AMD EPYC), summing to 8.1 min.", "r²SCAN+rVV10 single point, 8 runs: from 16 s (16 atoms, 105 k-points) to 97 s (64 atoms, 15 k-points, cell with vacuum) on 16 vCPUs (AMD EPYC), summing to 5.7 min.", "r²SCAN+rVV10 single point, 2 runs: 30 s (8 atoms, 175 k-points) and 36 s (24 atoms, 9 k-points, cell with vacuum) on 4 vCPUs (AMD EPYC).", "r²SCAN+rVV10 single point with band energies, 2 runs (cell with vacuum): 56 s (32 atoms, 25 k-points, bands at 22 k-points) and 3.4 min (64 atoms, 15 k-points, bands at 18 k-points) on 16 vCPUs (AMD EPYC).", "r²SCAN+rVV10 single point with band energies, 2 runs (8 atoms, bands at 1 k-point): 13 s (75 k-points) and 17 s (5×5×5 k-mesh) on 4 vCPUs (AMD EPYC).", "HSE06 single point with band energies (8 atoms, 75 k-points, bands at 2 k-points): 45 s on 16 vCPUs (AMD EPYC).", "HSE06 single point (24 atoms, 9 k-points, cell with vacuum): 7.1 min on 16 vCPUs (AMD EPYC).", "HSE06 single point (48 atoms, 6 k-points, cell with vacuum): 46 min on 32 vCPUs (AMD EPYC).", "Together these used 33 vCPU-hours.", "These runs were for 3 cuts of its faces together."]}}